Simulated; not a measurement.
{"formula": "SrCa6O(PO4)4", "space_group": "R-3m", "property": "band gap under pressure", "method": {"name": "r²SCAN, from cells of slightly less and more volume with the shape and atoms relaxed, at 0 K", "program": "dft", "known_error": "In our tests of r²SCAN on nine mostly stiff crystals without moments, the gap's dE/d ln V was on average 1.0 eV from the measured one and its dE/dP 7 meV per GPa, though a soft crystal's error per GPa can be many times that."}, "notes": ["The remaining notes are on the crystal's structure and ground state.", "The gap in r²SCAN is typically 20 to 30% too narrow, by our tests."], "structure": {"cell": {"a": 7.046, "c": 25.005}, "sites": [["Sr", "3a", 0, 0, 0], ["Ca", "18h", 0.1556, 0.8444, 0.4358], ["P", "6c", 0, 0, 0.1323], ["P", "6c", 0, 0, 0.3177], ["O", "3b", 0, 0, 0.5], ["O", "6c", 0, 0, 0.1942], ["O", "6c", 0, 0, 0.3798], ["O", "18h", 0.1191, 0.8809, 0.1133], ["O", "18h", 0.1186, 0.8814, 0.7039]], "relaxed_in": "r²SCAN", "starting_structure": "a guess, made by putting other elements into another crystal's structure, and relaxing or resizing it with learned potentials"}, "values": {"gap_slope_with_pressure_meV_per_GPa": 43.9, "gap_slope_with_log_volume_eV": -4.36, "least_direct_gap_slope_with_log_volume_eV": -4.33, "hydrostatic_bulk_modulus_GPa": 99.5}, "ground_state": {"method": "r²SCAN", "program": "dft", "energy_above_hull_meV_per_atom": 0, "band_gap_eV": 4.89, "magnetic_order": "none"}, "notes_on_the_results": {"notes": ["With 2% less and more volume (steps of 0.02 in ln V), and the shape and atoms relaxed, the pressure changes by +2.08 and −1.90 GPa, which is a bulk modulus of 99.5 GPa. Each 1% of volume changes a by 0.31% and c by 0.38%.", "The r²SCAN gap changes by +87 meV when squeezed and by −88 meV when stretched, so dE/d ln V is −4.36 eV and dE/dP is 43.9 meV per GPa.", "The least direct gap changes by +86 meV when squeezed and by −87 meV when stretched, so its dE/d ln V is −4.33 eV and its dE/dP is 43.5 meV per GPa."]}, "run_times": {"this_property": ["r²SCAN relaxation in a fixed cell, 5 runs (28 atoms, 128 k-points): from 17 s (2 steps) to 22 s (4 steps) on 16 vCPUs (AMD EPYC), summing to 94 s.", "r²SCAN single point with band energies, 3 runs (28 atoms, bands at 14 k-points): from 15 s to 18 s (both of those: 36 k-points) on 4 vCPUs (AMD EPYC), summing to 48 s.", "Together these used 28 vCPU-minutes."]}}